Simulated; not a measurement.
{"formula": "YScNiCu", "space_group": "F-43m", "property": "orbital make-up of the electronic states", "method": {"name": "r²SCAN, with Löwdin's projections of the states", "program": "our DFT code", "known_error": "In our tests on 61 crystals, our DFT code and VASP agreed within 0.05 eV on a centre and 1 point on a share nine times in ten, but another choice of orbitals often changes a share by 10 to 60% of itself, and typically moves a centre by 0.1 eV, or by 0.3 for an early metal's d and 0.7 for a metal's p."}, "notes": ["Our DFT code projects the states on free atoms' orbitals, made orthogonal by Löwdin's method, and our own script averages over energy, so counts and shares are approximate.", "A shell's centre is the mean energy of the middle 80% of its filled states, over all its element's atoms, and its marks are the means around their 10% and 90% points. Its count includes its share of the bonds, so a formally empty shell has one too.", "Energies are from the Fermi level, and states are counted down to −12 eV, or −17 for Y 4d and Sc 3d. A shell may have gaps between its marks, so its centre is a mean and needn't be a level. Weight in a distant band can pull a mark far out, and the centre too.", "Densities of states are of both spins, and are converged to about 5%, except beside narrow peaks and in dips. Those at the Fermi level are averaged over about 0.1 eV, so beside a steep edge they take in its tail.", "The rest of the states lies in shells that aren't named, such as most elements' outer s, or in no orbital, as between the atoms. Most metals' empty p shells aren't projected on, so their neighbours' counts and shares take in part of that weight.", "The d shells of Y and Sc are wide enough to take in part of the neighbours' states, so their weight in the filled states and at the Fermi level can be too high."], "structure": {"cell": {"a": 6.616}, "sites": [["Y", "4a", 0, 0, 0], ["Sc", "4b", 0.5, 0.5, 0.5], ["Ni", "4c", 0.25, 0.25, 0.25], ["Cu", "4d", 0.75, 0.75, 0.75]], "relaxed_in": "r²SCAN", "starting_structure": "a calculated one from the Alexandria database"}, "values": {"filled_shells": {"Y 4d": {"electrons_per_atom": 2.5, "centre_eV": -2.18, "lower_mark_eV": -4.0, "upper_mark_eV": -0.3}, "Sc 3d": {"electrons_per_atom": 1.8, "centre_eV": -1.87, "lower_mark_eV": -3.8, "upper_mark_eV": -0.3}, "Ni 3d": {"electrons_per_atom": 8.9, "centre_eV": -1.86, "lower_mark_eV": -2.4, "upper_mark_eV": -1.2}, "Cu 3d": {"electrons_per_atom": 9.7, "centre_eV": -3.35, "lower_mark_eV": -3.7, "upper_mark_eV": -2.6}}, "states_at_the_fermi_level_per_eV_per_atom": 0.72, "mean_states_per_eV_per_atom_in_ranges_from_the_fermi_level": {"−1.5 to 0 eV": 0.63, "−0.3 to 0 eV": 0.68, "0 to 0.3 eV": 0.68, "0 to 1.5 eV": 0.86}, "shares_at_the_fermi_level_percent": {"Sc 3d": 26, "Y 4d": 25, "Ni 3d": 18, "Cu 3d": 4, "the rest": 27}, "states_at_the_fermi_level_per_eV_per_atom_of_its_element": {"Y 4d": 0.73, "Sc 3d": 0.76, "Ni 3d": 0.51, "Cu 3d": 0.12}}, "ground_state": {"method": "r²SCAN", "program": "our DFT code", "energy_above_hull_meV_per_atom": 70, "magnetic_order": "none"}, "notes_on_the_results": {"notes": ["Within 1.5 eV of the Fermi level the density of states, per eV and atom and averaged over about 0.1 eV, is highest (2.37) at +1.00 eV. It stays above half of that from +0.83 to +1.13 eV. Within 1.5 eV of the Fermi level it is lowest (0.17) at +1.30 eV."]}, "run_times": {"this_property": ["Our DFT code, r²SCAN single point with density of states (4 atoms, 9×9×9 k-mesh, 17×17×17 k-mesh for the density of states): 42 s on 4 vCPUs (Intel Xeon)."]}}